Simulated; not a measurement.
{"formula": "Ba4Te3Se", "space_group": "Pmmm", "property": "orbital make-up of the electronic states", "method": {"name": "r²SCAN+rVV10, with Löwdin's projections of the states", "program": "our DFT code", "known_error": "In our tests on 61 crystals, our DFT code and VASP agreed within 0.05 eV on a centre and 1 point on a share nine times in ten, but another choice of orbitals often changes a share by 10 to 60% of itself, and typically moves a centre by 0.1 eV, or by 0.3 for an early metal's d and 0.7 for a metal's p."}, "notes": ["Our DFT code projects the states on free atoms' orbitals, made orthogonal by Löwdin's method, and our own script averages over energy, so counts and shares are approximate.", "A shell's centre is the mean energy of the middle 80% of its filled states, over all its element's atoms, and its marks are the means around their 10% and 90% points. Its count includes its share of the bonds, so a formally empty shell has one too.", "Energies are from the valence-band top, and states are counted down to −17 eV. A shell may have gaps between its marks, so its centre is a mean and needn't be a level. Weight in a distant band can pull a mark far out, and the centre too.", "The shares of the highest filled and the lowest empty state are means over any states that are degenerate with them. Those within 0.3 eV can differ, since a flatter band nearby can outweigh that state.", "The rest of the states lies in shells that aren't named, such as most elements' outer s, or in no orbital, as between the atoms. Most metals' empty p shells aren't projected on, so their neighbours' counts and shares take in part of that weight.", "The empty d shell of Ba is projected on for the shares, and not for the counts.", "The d shell of Ba is wide enough to take in part of the neighbours' states, so its weight in the filled states can be too high.", "These states are calculated without spin–orbit coupling, which would split Ba 5p, Se 4p and Te 5p.", "The remaining notes are on the crystal's structure and ground state.", "The gap in r²SCAN+rVV10 is typically 20 to 30% too narrow, by our tests.", "With spin–orbit coupling a gap in r²SCAN+rVV10 is usually too narrow, so it needn't be nearer the real one than the gap without."], "structure": {"cell": {"a": 4.881, "b": 6.93, "c": 9.795}, "sites": [["Ba", "1a", 0, 0, 0], ["Ba", "1c", 0, 0, 0.5], ["Ba", "2t", 0.5, 0.5, 0.2628], ["Te", "1e", 0, 0.5, 0], ["Te", "2s", 0.5, 0, 0.2519], ["Se", "1g", 0, 0.5, 0.5]], "relaxed_in": "r²SCAN+rVV10", "starting_structure": "a calculated one from the Open Quantum Materials Database"}, "values": {"filled_shells": {"Ba 5p": {"electrons_per_atom": 6.0, "centre_eV": -12.48, "lower_mark_eV": -12.8, "upper_mark_eV": -12.0}, "Te 5s": {"electrons_per_atom": 1.9, "centre_eV": -9.27, "lower_mark_eV": -10.5, "upper_mark_eV": -9.1}, "Te 5p": {"electrons_per_atom": 5.4, "centre_eV": -0.97, "lower_mark_eV": -1.7, "upper_mark_eV": -0.4}, "Se 4p": {"electrons_per_atom": 5.5, "centre_eV": -1.11, "lower_mark_eV": -1.7, "upper_mark_eV": -0.6}}, "shares_within_0.3_eV_of_the_valence_band_top_percent": {"Te 5p": 80, "Se 4p": 10, "Ba 5d": 8, "the rest": 3}, "shares_within_0.3_eV_of_the_conduction_band_bottom_percent": {"Ba 5d": 95, "Te 5p": 2, "Se 4p": 1, "the rest": 3}, "shares_of_the_highest_filled_state_percent": {"Te 5p": 83, "Se 4p": 13, "Ba 5d": 1, "the rest": 2}, "shares_of_the_lowest_empty_state_percent": {"Ba 5d": 98, "the rest": 2}}, "ground_state": {"method": "r²SCAN+rVV10", "program": "our DFT code", "energy_above_hull_meV_per_atom": 17, "magnetic_order": "none"}, "notes_on_the_results": {"notes": ["The highest energy at which Ba 5p holds most of the states is −12.31 eV, and the next band begins 1.30 eV above that."]}, "run_times": {"this_property": ["Our DFT code, r²SCAN+rVV10 single point with density of states, 2 runs (8 atoms, 60 k-points, 576-point k-mesh for the density of states): 28 to 29 s each on 16 vCPUs (AMD EPYC).", "Of these, the runs added for the analysis of the shells (methods run: r²SCAN+rVV10) used 7.5 vCPU-minutes.", "Of these, the runs added for the analysis of the band edges (methods run: r²SCAN+rVV10) used 7.7 vCPU-minutes.", "A calculation may also rest on runs that weren't added for it."]}}